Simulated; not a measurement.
{"formula": "Sr2Sn2Bi", "space_group": "Cmmm", "property": "Mössbauer parameters", "of": {"nucleus": "119Sn"}, "method": {"name": "r²SCAN+rVV10", "program": "dft", "known_error": "In our tests its isomer shifts missed 27 measured ones by 0.12 mm/s on average, and its splittings were typically a quarter off, and too large for tin(II)."}, "notes": ["The parameters are for atoms at rest. Velocities are for the γ ray of 23.87 keV. The splitting has the sign of eQVzz, for the excited level's tabulated quadrupole moment Q of −132 mb (Stone, IAEA, INDC(NDS)-0833, 2021).", "The isomer shift is against CaSnO₃ or SnO₂, from the density at the nucleus by a straight line that is fitted to the measured shifts of 27 sites. How well it ranks similar crystals hasn't been tested.", "Spin–orbit coupling is left out, which can move the gradients at and beside Sn and Bi. In our tests it moved some heavy elements' by next to nothing, and Bi's in Bi₂Se₃ by over half."], "values": {"sites": {"Sn": {"isomer_shift_mm_per_s": 2.1, "quadrupole_splitting_mm_per_s": 1.2, "Vzz_1e21_V_per_m2": -14.4, "asymmetry": 0.18, "Vzz_axis": "along c"}}}, "structure": {"cell": {"a": 4.526, "b": 15.905, "c": 4.6}, "sites": [["Sr", "4i", 0, 0.122, 0], ["Sn", "4j", 0, 0.3039, 0.5], ["Bi", "2c", 0.5, 0, 0.5]], "relaxed_in": "r²SCAN+rVV10", "starting_structure": "a calculated one from the Alexandria database"}, "ground_state": {"method": "r²SCAN+rVV10", "program": "dft", "energy_above_hull_meV_per_atom": 63, "magnetic_order": "none"}, "notes_on_the_results": {"notes": ["By Löwdin's projections, Sn's valence shell holds 1.35 s and 2.84 p electrons, of which the p orbital along the axis of Vzz holds 1.13 electrons, and the two across it 0.85 each on average. These counts move charge from anions to cations, so they compare only between sites with like neighbours, and to about 0.03 electron. In our tests such counts followed large changes of a gradient, but not always those of about 10%. In a few test crystals an s electron was worth about +3.6 mm/s of shift, and a p electron −0.4.", "The remaining notes are on the crystal's structure and ground state.", "Another structure of this formula, one from Alexandria in space group P4/mbm, lies 5 meV per atom below the crystal."]}, "run_times": {"this_property": ["r²SCAN+rVV10 single point with electric field gradients, 2 runs (5 atoms): 14 s (1,188 k-points) and 19 s (2,496 k-points) on 16 vCPUs (Intel Xeon).", "r²SCAN+rVV10 single point (5 atoms, 576 k-points): 41 s on 4 vCPUs (Intel Xeon).", "Together these used 12 vCPU-minutes."]}}